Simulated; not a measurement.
{"formula": "Cu6AuGe2", "space_group": "P-62m", "property": "orbital make-up of the electronic states", "method": {"name": "r²SCAN, with Löwdin's projections of the states", "program": "our DFT code", "known_error": "In our tests on 61 crystals, our DFT code and VASP agreed within 0.05 eV on a centre and 1 point on a share nine times in ten, but another choice of orbitals often changes a share by 10 to 60% of itself, and typically moves a centre by 0.1 eV, or by 0.3 for an early metal's d and 0.7 for a metal's p."}, "notes": ["Our DFT code projects the states on free atoms' orbitals, made orthogonal by Löwdin's method, and our own script averages over energy, so counts and shares are approximate.", "A shell's centre is the mean energy of the middle 80% of its filled states, over all its element's atoms, and its marks are the means around their 10% and 90% points. Its count includes its share of the bonds, so a formally empty shell has one too.", "Energies are from the Fermi level, and states are counted down to −12 eV, or −17 for Ge 4s and Ge 4p. A shell may have gaps between its marks, so its centre is a mean and needn't be a level. Weight in a distant band can pull a mark far out, and the centre too.", "Densities of states are of both spins, and are converged to about 5%, except beside narrow peaks and in dips. Those at the Fermi level are averaged over about 0.1 eV, so beside a steep edge they take in its tail.", "These states are calculated without spin–orbit coupling, which would split Au 5d."], "caution": "Some of these results are doubtful; see the notes after them.", "values": {"filled_shells": {"Cu 3d": {"electrons_per_atom": 9.8, "centre_eV": -3.28, "lower_mark_eV": -4.7, "upper_mark_eV": -2.2}, "Au 5d": {"electrons_per_atom": 9.7, "centre_eV": -5.1, "lower_mark_eV": -6.6, "upper_mark_eV": -2.4}, "Ge 4s": {"electrons_per_atom": 1.6, "centre_eV": -9.03, "lower_mark_eV": -12.2, "upper_mark_eV": -1.7}, "Ge 4p": {"electrons_per_atom": 3.2, "centre_eV": -4.55, "lower_mark_eV": -8.3, "upper_mark_eV": -0.9}}, "states_at_the_fermi_level_per_eV_per_atom": 0.26, "mean_states_per_eV_per_atom_in_ranges_from_the_fermi_level": {"−1.5 to 0 eV": 0.31, "−0.3 to 0 eV": 0.27, "0 to 0.3 eV": 0.3, "0 to 1.5 eV": 0.25}, "shares_at_the_fermi_level_percent": {"Ge 4p": 26, "Cu 3d": 23, "Ge 4s": 7, "Au 5d": 3, "the rest": 40}, "states_at_the_fermi_level_per_eV_per_atom_of_its_element": {"Cu 3d": 0.092, "Au 5d": 0.082, "Ge 4s": 0.085, "Ge 4p": 0.3}}, "structure": {"cell": {"a": 7.144, "c": 2.721}, "sites": [["Cu", "3f", 0.3695, 0, 0], ["Cu", "3g", 0.683, 0, 0.5], ["Au", "1a", 0, 0, 0], ["Ge", "2d", "1/3", "2/3", 0.5]], "relaxed_in": "r²SCAN", "starting_structure": "a calculated one from the Alexandria database"}, "ground_state": {"method": "r²SCAN", "program": "our DFT code", "energy_above_hull_meV_per_atom": 97, "magnetic_order": "none"}, "notes_on_the_results": {"notes": ["Within 1.5 eV of the Fermi level the density of states, per eV and atom and averaged over about 0.1 eV, is highest (0.45) at the lower end of that range. Within 1.5 eV of the Fermi level it is lowest (0.15) at +1.25 eV.", "The rest of the states lies in shells that aren't named, such as most elements' outer s, or in no orbital, as between the atoms. At the Fermi level it is so large that the named shells are a poor description. Most metals' empty p shells aren't projected on, so their neighbours' counts and shares take in part of that weight."]}, "run_times": {"this_property": ["Our DFT code, r²SCAN single point with density of states (9 atoms, 468 k-points, 2,904-point k-mesh for the density of states): 26 s on 16 vCPUs (AMD EPYC)."]}}